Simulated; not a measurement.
{"property": "migration barrier of a dopant or an impurity", "host": "GaAs", "host_structure": "zinc-blende", "guest": "B", "defect": "interstitial B", "charge": 1, "unpaired_electrons": 0, "choice_of_charge": "A rough first look in r²SCAN tried the charges +3, +1 and −1. This one was taken as the lowest of those over part of the gap. It needn't be the stable one at a given Fermi level.", "definition": "The highest point of the lowest path that was found on which the guest can travel without end in at least one direction, counted from the defect's lowest form (a form is a relaxed local minimum), at a fixed charge and spin. As for diffusion in equilibrium, the path needn't pass through that form, though a guest that starts there has to get out of it first. The guest may take a host atom's site while that atom stays beside it (within 3.3 Å for the lowest form, unless the path has a lower one, and about 4.7 Å on the way, or 0.3 Å more in the larger cell). It leaves out the energy to form the defect, and any trapping at others.", "method": "Plane-wave PAW DFT in our DFT code, on the host's r²SCAN lattice, with the supercell fixed and all atoms free. Forms were relaxed from many starts and joined by climbing-image elastic bands, in r²SCAN at 420 eV, in 64 sites with 2×2×2 k-points. The search then went on from its low forms and hops in 216 sites with one mean-value k-point. In all it took 84 relaxations and 50 bands in r²SCAN. r²SCAN's barrier is from single points on the deciding structures, at 520 eV with 2×2×2 k-points. HSE06's adds to each of those the change from r²SCAN to HSE06 in the 64-site cell, where both relaxed the forms and the bands. HSE06 had no search of its own. The barrier has no spin polarisation. Single points at 420 eV, with the searches' k-points, then tested the lowest form and the highest saddle against r²SCAN's triplet and, if that lay under 2.5 eV above, against a start with opposite spins. Warnings about magnetism can come from those. A charged cell has a uniform background, and no correction, which would nearly cancel in a barrier. There is no zero-point, thermal, spin–orbit or added dispersion term.", "known_errors": "Against measured barriers of interstitials, r²SCAN missed 13 in covalent semiconductors, mostly silicon, by 0.11 eV on average (at worst 0.75 too low); 5 of H, Li and He in TiO₂, SnO₂ and In₂O₃ by 0.42 eV on average (at worst 1.15 too low); and 10 loosely measured ones, most in nitrides, by 0.43 eV on average (at worst 1.15 too low). HSE06 did about as well. None was of a halogen or in HfO₂, ZrO₂ or Al₂O₃, and a measured barrier can include trapping or be along a harder direction. The search can miss a lower form or path. A second one, with other random starts and twice the effort, moved 3 of 97 barriers by over 0.1 eV. VASP, on the same structures, came within 0.02 eV of 18 r²SCAN barriers of closed-shell defects in hosts with a gap, on average, and 0.11 at worst.", "migration_barrier_eV": {"r2SCAN": 0.74, "HSE06": 0.88}, "r2SCAN_barrier_is_for_travel": "in all three dimensions", "directions": {"about": "These are r²SCAN's as relaxed, and those by extent count from form A. Directions and planes are in the conventional cell, and stand for their equivalents, which together may span more dimensions than one path does. All but the lowest had a lighter search, and so are upper bounds.", "r2SCAN_barriers_by_extent_of_travel_eV": {"in all three dimensions": 0.74}}, "path": {"about": "Structures and energies here are r²SCAN's as relaxed, before the final single points, and energies count from form A. A letter stands for all of a form's copies by symmetry, and a hop may be taken either way. Up to five of the lowest forms are listed, with those on the path. Other atoms than those named may lie well off their sites.", "forms": {"A": {"r2SCAN_energy_eV": 0.0, "is": "B between the sites. Nearest to the guest are 1 Ga at 1.95 Å and 2 As at 1.99 to 2.00 Å."}, "B": {"r2SCAN_energy_eV": 0.05, "is": "B 0.6 Å from a site of Ga, with a displaced Ga atom 1.9 Å from it. Nearest to the guest are 1 Ga at 1.94 Å and 3 As at 2.13 to 2.14 Å."}, "C": {"r2SCAN_energy_eV": 0.27, "is": "B 0.8 Å from a site of As, with a displaced As atom 1.8 Å from it. Nearest to the guest are 1 As at 1.84 Å and 1 Ga at 1.98 Å."}, "D": {"r2SCAN_energy_eV": 0.46, "is": "B 0.9 Å from a site of As. Nearest to the guest are 1 As at 1.84 Å and 2 Ga at 2.10 Å."}, "E": {"r2SCAN_energy_eV": 0.73, "is": "B between the sites. Nearest to the guest are 4 As at 2.34 to 2.44 Å and 3 Ga at 2.90 to 2.91 Å."}}, "hops": [{"hop": 1, "between": ["A", "C"], "largest_moves": "B by 1.3 Å", "r2SCAN_energies_along_it_eV": [0.0, 0.18, 0.74, 0.41, 0.26], "is_the_highest": true}, {"hop": 2, "between": ["C", "C"], "largest_moves": "As by 1.6 Å and B by 1.4 Å", "r2SCAN_energies_along_it_eV": [0.26, 0.49, 0.47, 0.49, 0.37, 0.26]}], "a_sequence_of_hops_that_repeats": [1, 2, 1], "at_the_highest_saddle": "Nearest to the guest are 1 As at 1.89 Å and 1 Ga at 1.92 Å."}, "r2SCAN_as_relaxed_by_sites_in_the_supercell_eV": {"64": 0.74, "216": 0.74, "64, for the larger cell's form and saddle": 0.74}, "structures": {"about": "The cells are the host's r²SCAN ones. The atoms are those within 4.5 Å of the guest, in Å from it, as r²SCAN relaxed them. The saddle needn't lie beside the lowest form.", "space_group": "F-43m (216)", "conventional_cell_ang": [[5.667, 0.0, 0.0], [0.0, 5.667, 0.0], [0.0, 0.0, 5.667]], "supercell_ang": [[0.0, 0.0, 17.001], [17.001, 0.0, 0.0], [0.0, 17.001, 0.0]], "lowest_form": ["B 0.00 0.00 0.00", "Ga 0.00 -1.95 -0.01", "As -1.34 0.63 1.33", "As 1.34 0.62 -1.34", "Ga 0.07 1.91 2.89", "Ga -2.90 1.91 -0.07", "Ga 2.90 1.91 0.06", "Ga -0.06 1.91 -2.90", "As 1.56 -2.80 1.54", "As -1.54 -2.80 -1.56", "As 1.45 3.29 1.44", "As -1.44 3.29 -1.45", "Ga -2.71 -1.06 2.71", "Ga 2.72 -1.07 -2.72", "Ga 2.82 -1.07 2.81", "Ga -2.81 -1.07 -2.82", "As 1.41 0.35 4.23", "As -4.23 0.35 -1.41", "As 4.24 0.35 1.40", "As -1.40 0.35 -4.24"], "highest_saddle": ["B 0.00 0.00 0.00", "As 1.15 -1.12 1.00", "Ga -0.70 0.69 -1.65", "As -1.80 1.82 0.53", "Ga -0.61 -2.44 2.14", "Ga 2.47 0.63 2.16", "Ga 2.34 -2.32 -0.87", "As 0.95 2.15 -2.54", "As -2.15 -0.94 -2.56", "Ga -3.34 0.50 1.94", "Ga -0.49 3.36 1.94", "As -1.96 -0.89 3.42", "As 0.90 1.98 3.42", "Ga -3.37 -2.28 -0.89", "Ga 2.30 3.39 -0.89", "As -1.94 -3.70 0.52", "As 3.72 1.96 0.52", "As 0.86 -3.67 -2.29", "As 3.69 -0.85 -2.30", "Ga -0.53 -2.31 -3.80", "Ga 2.33 0.55 -3.80"]}, "warnings_in_any_run_including_those_set_aside": {"cutoff_below_recommended": "The cutoff of 420 eV is below the recommended 500 eV.", "neb_end_point": "The last end point is at least 0.149 eV higher than another geometry on the same side of the energy maximum, so the barrier from this end point is underestimated.", "lost_moment": "An atom or the cell lost its initial magnetic moment."}, "run_times": ["a first look at one charge, with several r²SCAN relaxations side by side, in our DFT code (65 atoms): 897 s on 16 vCPUs (AMD EPYC).", "a stretch of the search, which is many r²SCAN relaxations and elastic bands, in our DFT code, 4 runs (65 atoms): 1,398 to 6,099 s each on 16 vCPUs (AMD EPYC).", "r²SCAN single point, in our DFT code, 2 runs (65 atoms): 77 to 85 s each on 16 vCPUs (AMD EPYC).", "a stretch of the search, which is many r²SCAN relaxations and elastic bands, in our DFT code, 2 runs (217 atoms): 750 to 6,161 s each on 32 vCPUs (AMD EPYC).", "r²SCAN single point, at the higher cutoff and on the finer mesh, in our DFT code, 3 runs (217 atoms): 563 to 654 s each on 16 vCPUs (AMD EPYC).", "relaxations in r²SCAN and then in HSE06, in our DFT code, 2 runs (65 atoms): 362 to 407 s each on 16 vCPUs (AMD EPYC).", "elastic bands in r²SCAN and then in HSE06, with their ends' relaxations, in our DFT code (65 atoms): 1,429 s on 16 vCPUs (AMD EPYC).", "HSE06 single point, in our DFT code (65 atoms): 278 s on 16 vCPUs (AMD EPYC).", "r²SCAN single points that test a closed shell against spin-polarised states, in our DFT code (217 atoms): 909 s on 32 vCPUs (AMD EPYC).", "r²SCAN and HSE06 single points that test a closed shell against spin-polarised states, in our DFT code, 2 runs (65 atoms): 1,658 to 1,747 s each on 16 vCPUs (AMD EPYC)."]}